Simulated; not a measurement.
{"formula": "Sr3B2S6", "space_group": "C2/m", "property": "refractive index and optical absorption", "method": {"name": "r²SCAN by independent particles, moved to HSE06's gap, without excitons, local fields, phonons or spin–orbit coupling", "program": "dft", "known_error": "In our tests on 54 crystals with direct gaps over 1.2 eV, it missed the refractive index measured below the gap by 3% on average, while Abbe numbers were about a quarter too high, and absorption near the edge was often only half the measured."}, "notes": ["Local fields, which are strong in a molecule or a molecular ion, would lower the index most along its bonds, and can halve the birefringence.", "The onsets share the error of HSE06's gap. In our tests on 150 semiconductors to which it gave 1 to 4 eV, HSE06 missed the measured gap by 0.3 eV on average, and was up to about 1 eV too narrow in ionic ones.", "Coordinates of k are in the reciprocal axes of the conventional cell.", "The remaining notes are on the crystal's structure and ground state.", "The gap in r²SCAN is typically 20 to 30% too narrow, by our tests."], "caution": "The crystal's structure or ground state is in some doubt; see the notes after the results.", "structure": {"cell": {"a": 7.123, "b": 6.491, "c": 11.605, "beta": 100.73}, "sites": [["Sr", "2a", 0, 0, 0], ["Sr", "4i", 0.1759, 0, 0.3513], ["B", "4i", 0.2511, 0, 0.761], ["S", "4i", 0.3053, 0, 0.6111], ["S", "8j", 0.1969, 0.2382, 0.8274]], "relaxed_in": "r²SCAN", "starting_structure": "a calculated one from the Alexandria database"}, "values": {"refractive_index_at_long_wavelengths": 2.12, "electronic_permittivity": 4.51, "refractive_index_at_589_nm": 2.22, "refractive_index_at_589_nm_by_polarisation": {"at 27° from a": 2.02, "at 17° from c": 2.29, "along b": 2.32}, "birefringence_at_long_wavelengths": 0.242, "birefringence_at_589_nm": 0.296, "abbe_number": 16, "onset_of_direct_absorption_at_1_per_μm_eV": 3.28, "onset_above_band_gap_eV": 0.27, "onset_of_direct_absorption_at_10_per_μm_eV": 4.04, "direct_absorption_at_589_nm_per_μm": 0, "efficiency_of_an_ideal_solar_cell_0.5_μm_thick_by_direct_absorption_percent": 2.0}, "ground_state": {"method": "r²SCAN", "program": "dft", "energy_above_hull_meV_per_atom": 85, "magnetic_order": "none"}, "notes_on_the_results": {"notes": ["Every transition is moved up by 0.53 eV, which makes the least direct gap 3.24 eV, as in HSE06. The band gap in HSE06 is 3.01 eV, and without phonons nothing is absorbed between the two.", "The transition across r²SCAN's least direct gap, at the zone-boundary point k = (1, 0, 0), is allowed: its Kane energy 2|p|²/m is 1.44 eV, as a mean over polarisations.", "Some polarisation reaches 1 per μm at 3.24 eV, and at 3.96 eV all of them do, a spread of 0.72 eV. The first polarisation lies along b and the last nearly perpendicular to the bc plane, 90° apart.", "Up to 10 eV, the mean ε₂, smoothed by 0.1 eV, has peaks of 3.8 at 4.7 eV and 6.1 at 7.3 eV.", "Sunlight (AM1.5G) offers 1.8 mA/cm² above the band gap of 3.01 eV, of which a film 500 nm thick on a mirror, with no reflection at its front, absorbs 0.8 by direct transitions. With only the radiative loss of a perfect absorber with that gap, a film's efficiency would be 2.0%.", "The remaining notes are on the crystal's structure and ground state.", "The crystal lies 85 meV per atom above another structure of this formula, a measured one (COD 1510829) in space group C2/c."]}, "run_times": {"this_property": ["HSE06 single point with band energies (11 atoms, 36 k-points, bands at 5 k-points): 10 s on 16 vCPUs (AMD EPYC).", "r²SCAN single point with independent-particle optics (11 atoms, 72 k-points, 36-point k-mesh for the optics, 100 bands, k·p interpolation between the k-points): 54 s on 4 vCPUs (Intel Xeon).", "r²SCAN single point with independent-particle optics (11 atoms, 72 k-points, 1 k-point for the optics, 38 empty bands): 18 s on 4 vCPUs (Intel Xeon).", "Together these used 7.5 vCPU-minutes."]}}